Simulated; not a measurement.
{"formula": "AgIr3O9", "space_group": "P2_1/m", "property": "band gap", "method": {"name": "HSE06, without phonons or spin–orbit coupling", "program": "The DFT code (and the DFT code for the ground state's spin–orbit coupling)", "known_error": "In our tests HSE06 left no gap in two magnets that are measured to have one of about 1 eV or more."}, "notes": ["The calculation keeps the crystal's symmetry, so it could miss a gap that needs orbitals or charges to order, or atoms to pair.", "Spin–orbit coupling, which is left out, can open a gap in a partly filled 4d or 5d shell.", "The remaining notes are on the crystal's structure and ground state.", "Without a U, r²SCAN can turn an insulating oxide or halide with moments into a metal.", "The magnetic orders were compared without spin–orbit coupling, which is strong on Ir, and can change which is lowest.", "r²SCAN can give a metal moments that are too large, or that the real one lacks, and can choose the wrong order."], "values": {"band_gap_eV": 0.0, "sizes_of_the_largest_moments_within_atomic_spheres_μB": null}, "structure": {"cell": {"a": 5.209, "b": 7.216, "c": 7.979, "beta": 92.69}, "sites": [["Ag", "2e", 0.0182, 0.25, 0.4672], ["Ir", "2a", 0, 0, 0], ["Ir", "4f", 0.4722, 0.0004, 0.6945], ["O", "2e", 0.1248, 0.25, 0.9829], ["O", "2e", 0.3465, 0.25, 0.6794], ["O", "2e", 0.3975, 0.25, 0.3047], ["O", "4f", 0.1624, 0.5675, 0.7952], ["O", "4f", 0.2717, 0.5382, 0.4785], ["O", "4f", 0.3173, 0.5597, 0.1162]], "relaxed_in": "r²SCAN", "starting_structure": "a calculated one from the Alexandria database"}, "ground_state": {"method": "r²SCAN", "program": "The DFT code, and the DFT code for spin–orbit coupling, in r²SCAN's locally collinear form", "energy_above_hull_meV_per_atom": 95, "band_gap_eV": 0.0, "band_gap_with_spin_orbit_eV": 0.0, "magnetic_order": "antiferromagnetic"}, "notes_on_the_results": {"notes": ["The remaining notes are on the crystal's structure and ground state.", "Spin–orbit coupling takes the ground state's largest spin moment from 0.42 to 0.24 μB.", "The run with the coupling was started afresh, and also from larger moments. The starts ended within 0.1 meV per atom of each other, and the first is given. With the coupling, single spins ended up to 41° from their starting order and axis, so its changes include that.", "With spin–orbit coupling, Ir's spin density can point many ways within each atom, and r²SCAN has no unique form for that. The run with it takes the locally collinear form, which follows the spin's direction at each point. The gap and Ir's spin can depend strongly on that choice, and on the code. The projected form, which is the DFT code's default and takes only the spin along one axis, tends to give narrower gaps, and the multicollinear form wider ones. None is known to be the most accurate."]}, "run_times": {"this_property": ["HSE06 single point with band energies (26 atoms, 54 k-points, bands at 16 k-points, spin-polarised): 6.9 min on 16 vCPUs (AMD EPYC).", "HSE06 single point with band energies (26 atoms, 54 k-points, bands at 16 k-points, spin-polarised): 6.9 min on 32 vCPUs (Intel Xeon).", "PBEsol+U single point, 4 runs (26 atoms, 12 k-points, spin-polarised): 22 to 32 s each on 4 vCPUs (Intel Xeon), summing to 1.9 min.", "PBEsol+U search for the lowest filling of the orbitals (26 atoms, 12 k-points, spin-polarised, light settings): 4.1 min on 4 vCPUs (Intel Xeon).", "Together these used 5.9 vCPU-hours."]}}